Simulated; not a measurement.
{"formula": "Sr2TiO4", "space_group": "I4/mmm", "property": "relaxed structure and ground state", "method": {"name": "r²SCAN+D3", "program": "dft", "in_general": "The crystal is relaxed with density functional theory in a plane-wave PAW code, using r²SCAN+D3, with spin. That is r²SCAN, a meta-GGA functional, with the D3(BJ) correction for dispersion forces. DFT starts from a learned potential's guess (PET-MAD or PET-OMat) where that lies near the starting structure, and from the starting structure too where the guess goes far. A few collinear magnetic orders are tried wherever a moment survives, and the relaxation keeps the starting symmetry unless such an order lowers it. All this is at 0 K, for perfectly ordered crystals, without zero-point energy, spin–orbit coupling or a Hubbard U. D3 adds an attraction between pairs of atoms, whose strength goes by their elements and their numbers of neighbours. It is used with Becke–Johnson damping and without its three-body term. D4 has one, but its pair terms differ too, since they depend on charges and have other fitted numbers. In the binding between layers, chains or molecules, that difference outweighed the triples in about half of 38 crystals that we compared. For some elements the pairs' strength can change abruptly with the number of neighbours, which put steps of up to 75 meV per atom in the energies of their measured crystals as we scaled the cells. Such steps turned up with Cr, Mn, Fe, Co, Ni, Ge, Mo, Tc, Ru, Pd, In, Sn, W, Re, Tl and Pb, though seldom with some of them."}, "values": {"volume_Å3_per_atom": 13.45, "density_g_per_cm3": 5.06, "formation_energy_eV_per_atom": -3.399, "band_gap_eV": 2.45, "least_direct_gap_eV": 2.6, "magnetic_order": "none"}, "structure": {"cell": {"a": 3.875, "c": 12.542}, "sites": [["Sr", "4e", 0, 0, 0.3545], ["Ti", "2a", 0, 0, 0], ["O", "4c", 0, 0.5, 0], ["O", "4e", 0, 0, 0.1582]], "relaxed_in": "r²SCAN+D3", "starting_structure": "a measured one from the Crystallography Open Database", "before_relaxation": {"space_group": "I4/mmm", "cell": {"a": 3.884, "c": 12.6}, "sites": [["Sr", "4e", 0, 0, 0.355], ["Ti", "2a", 0, 0, 0], ["O", "4c", 0, 0.5, 0], ["O", "4e", 0, 0, 0.152]]}}, "measured": ["Measured at an unlisted temperature: a = 3.884 Å and c = 12.600 Å (Miwa et al., Journal of the European Ceramic Society, 2007; COD 1517788). The relaxed volume is 0.9% smaller. In the measured cell, the relaxed fractional coordinates put every atom within 0.08 Å of its measured place."], "notes_on_the_results": {"notes": ["Relaxed Sr₂TiO₄: space group I4/mmm, 7 atoms in the primitive cell, 13.45 Å³ per atom, 5.06 g/cm³", "Neighbours: Sr has 9 O (1 at 2.46, 4 at 2.66 and 4 at 2.74 Å). Ti has 6 O (4 at 1.94 and 2 at 1.98 Å) [TiO₆ octahedron]. O1 has 2 Ti at 1.94 Å (180° apart) and 4 Sr at 2.66 Å. O2 has 1 Ti at 1.98 Å and 5 Sr (1 at 2.46 and 4 at 2.74 Å). The shortest Sr–Ti distance is 3.29 Å, Sr–Sr 3.65 Å and Ti–Ti 3.87 Å.", "Formation energy: −3.399 eV per atom, from fcc Sr (space group Fm-3m, ferromagnetic in r²SCAN+D3, unlike the real metal; the moments lower it by about 8 meV per atom), ω-Ti (space group P6/mmm; r²SCAN+D3 puts this form 22 meV per atom lower than hcp Ti) and O₂ molecules.", "Magnetism: no moments survive from a start with parallel spins.", "Band gap (r²SCAN+D3): 2.45 eV, indirect, from the zone-boundary point k = (0.5, 0.5, 0) to Γ. The least direct gap is 2.60 eV, at Γ. Here k is in the reciprocal axes of the conventional cell."]}, "run_times": {"this_calculation": ["r²SCAN+D3 single point, 2 runs (7 atoms): 3 s (400 k-points) and 7 s (100 k-points, spin-polarised) on 4 vCPUs.", "r²SCAN+D3 relaxation (7 atoms, 100 k-points, 7 steps): 34 s on 4 vCPUs (Intel Xeon).", "r²SCAN+D3 single point with band energies, 2 runs (7 atoms, 100 k-points): 2 s (bands at 7 k-points) and 9 s (bands at 65 k-points) on 4 vCPUs (Intel Xeon).", "s-dftd3, D3 dispersion energies at several volumes (7 atoms): 1 s on 4 vCPUs (AMD EPYC).", "Together these used 3.7 vCPU-minutes."]}}